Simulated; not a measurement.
{"formula": "C8H9NO4S", "space_group": "P-1", "property": "band gap under pressure", "method": {"name": "r²SCAN+rVV10, from cells of slightly less and more volume with the shape and atoms relaxed, at 0 K", "program": "dft", "known_error": "In our tests of r²SCAN on nine mostly stiff crystals without moments, the gap's dE/d ln V was on average 1.0 eV from the measured one and its dE/dP 7 meV per GPa, though a soft crystal's error per GPa can be many times that."}, "notes": ["Its molecules, chains or layers are only weakly bound to one another, so the modulus, and any slope per GPa, is rough.", "The remaining notes are on the crystal's structure and ground state.", "In a crystal of molecules, the gap in r²SCAN+rVV10 was typically 35 to 45% narrower than by G₀W₀ in our tests."], "caution": "Some of these results are doubtful; see the notes after them.", "structure": {"cell": {"a": 5.046, "b": 8.666, "c": 10.516, "alpha": 77.06, "beta": 88.08, "gamma": 91.52}, "sites": [["C", "2i", 0.0277, 0.3957, 0.1805], ["C", "2i", 0.1125, 0.3094, 0.7735], ["C", "2i", 0.1083, 0.68, 0.1424], ["C", "2i", 0.1915, 0.5921, 0.7388], ["C", "2i", 0.1739, 0.5311, 0.1217], ["C", "2i", 0.1816, 0.2129, 0.4878], ["C", "2i", 0.261, 0.4471, 0.7156], ["C", "2i", 0.2719, 0.8197, 0.0776], ["H", "2i", -0.0168, 0.1586, 0.4962], ["H", "2i", 0.0809, 0.2818, 0.1627], ["H", "2i", 0.0421, 0.0737, 0.792], ["H", "2i", 0.1711, 0.34, 0.4803], ["H", "2i", 0.3091, 0.6973, 0.6937], ["H", "2i", 0.2956, 0.1885, 0.4051], ["H", "2i", 0.3428, 0.5245, 0.0576], ["H", "2i", 0.4349, 0.4393, 0.6547], ["H", "2i", 0.4298, 0.1068, 0.0376], ["O", "2i", 0.2361, 0.9551, 0.095], ["O", "2i", 0.3432, 0.9591, 0.6467], ["O", "2i", 0.3906, 0.7894, 0.3812], ["O", "2i", 0.4625, 0.7925, -0.002], ["N", "2i", 0.1804, 0.1617, 0.7533], ["S", "2i", 0.3552, 0.129, 0.6274]], "relaxed_in": "r²SCAN+rVV10", "starting_structure": "a measured one from the Crystallography Open Database"}, "values": {"gap_slope_with_pressure_meV_per_GPa": null, "gap_slope_with_log_volume_eV": null, "least_direct_gap_slope_with_log_volume_eV": -0.06, "hydrostatic_bulk_modulus_GPa": 11.4}, "ground_state": {"method": "r²SCAN+rVV10", "program": "dft", "energy_above_hull_meV_per_atom": 206, "band_gap_eV": 3.02, "magnetic_order": "none"}, "notes_on_the_results": {"notes": ["With 2% less and more volume (steps of 0.02 in ln V), and the shape and atoms relaxed, the pressure changes by +0.25 and −0.21 GPa, which is a bulk modulus of 11.4 GPa. Each 1% of volume changes a by 0.26%, b by 0.33% and c by 0.49%, and the angles too.", "The r²SCAN+rVV10 gap changes by −27 meV when squeezed and by +17 meV when stretched. Those make no single slope. The squeezed side alone gives a dE/d ln V of 1.34 eV and the stretched side 0.83, and neither counts as a result.", "The least direct gap changes by +2 meV when squeezed and by 0 meV when stretched, so its dE/d ln V is −0.06 eV and its dE/dP is 5.6 meV per GPa. The two sides differ, so that slope is rough.", "A slope of under 1 eV in the volume is within the method's error, so even its sign is unsure.", "The remaining notes are on the crystal's structure and ground state.", "Its volume ends 6% smaller and its cell's c ends 6% shorter than in the measured structure from which it began. The calculation leaves out thermal and zero-point expansion."]}, "run_times": {"this_property": ["r²SCAN+rVV10 relaxation in a fixed cell, 11 runs (46 atoms, 96 k-points): from 16 s (1 step) to 63 s (5 steps) on 16 vCPUs, summing to 7.5 min.", "r²SCAN+rVV10 single point with band energies, 3 runs (46 atoms): from 7 s (20 k-points, bands at 45 k-points) to 14 s (24 k-points, bands at 44 k-points) on 16 vCPUs, summing to 33 s.", "Together these used 2.2 vCPU-hours."]}}